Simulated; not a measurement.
{"formula": "Gd2C3", "space_group": "I-43d", "property": "phonon-limited electrical resistivity", "method": {"name": "An attempt at harmonic phonons and their coupling to each spin's electrons by linear response in PBEsol, without spin–orbit coupling, and then at the Boltzmann equation with the spins held as they came out, whose result our own script scales to the converged plasma energies", "program": "dft"}, "notes": ["Magnons and disorder of the spins are left out. They add to the resistivity and mix the two spins' currents, the more so the nearer the ordering temperature is, which isn't calculated here. PBEsol treats the f electrons of Gd as ordinary band electrons, which is wrong where they are nearly localised.", "These numbers are for spins that are held in order, which can itself make directions differ. If the real crystal orders only below 300 K, or not at all, then at 300 K its current isn't polarised, and any disordered moments may scatter more than the phonons do.", "It's in PBEsol since we don't run r²SCAN's linear response on magnets.", "The remaining notes are on the crystal's structure and ground state.", "r²SCAN can choose the wrong magnetic order in a metal."], "caution": "Some of these results are doubtful; see the notes after them.", "structure": {"cell": {"a": 8.344}, "sites": [["Gd", "16c", 0.0514, 0.0514, 0.0514], ["C", "24d", 0.2956, 0, 0.25]], "relaxed_in": "r²SCAN", "starting_structure": "a calculated one from the Materials Project"}, "values": {"resistivity_300K_microohm_cm": null}, "ground_state": {"method": "r²SCAN", "program": "dft", "energy_above_hull_meV_per_atom": 23, "magnetic_order": "antiferromagnetic"}, "notes_on_the_results": {"notes": ["No value is given. It is a semimetal or a poor metal, with a plasma energy of 1.32 eV and 0.20 states per eV per atom in PBEsol for both spins together, whose few or slow carriers depend too much on the functional and the mesh.", "The run's numbers follow all the same. They may be far off.", "The DFT code relaxed the crystal again in PBEsol, starting from the ground state's magnetic order, where its volume is 4.2% smaller. The moments within its atoms' spheres are 2% below the ground state's. Linear response gave its harmonic phonons and their coupling to each spin's electrons, on a mesh that stands for a supercell 14 Å wide.", "With the spins held as they came out, the Boltzmann equation gives a perfect crystal 773 μΩ cm from phonons at 300 K. The mean free path, weighted by the current, is 0.987 nm. That is so short that a real crystal's resistivity would begin to saturate.", "Carriers, in PBEsol: those of each spin have a plasma energy of 0.94 eV and 0.10 states per eV per atom, with λ = 1.17 and λ_tr = 1.08. λ_tr counts each collision by how much it turns the current.", "The two spins conduct alike along every direction, so the current isn't polarised.", "By Drude's formula, the resistivity is scaled from the plasma energies on the Fermi surface's mesh to the converged ones. On half as many points along each axis of that mesh, it differs by under 1%. For a spin that carries much of the current, the density of states on the mesh for the Fermi surface is 8% below the converged one, so λ is probably about as much too low. The phonons' own mesh wasn't refined."], "on_the_method": {"known_error": "It leaves out magnons and disorder of the spins, and in our tests it gave 0.24 to 0.79 times the measured resistivities of seven magnets that are ordered at 300 K, and Fe's current a polarisation of 21%, against 77% measured in a film (arXiv:2412.20531), but no crystal in those tests has f electrons among its bands. Those runs had passed the checks that this one failed."}}, "run_times": {"this_property": ["PBEsol single point (20 atoms, 32 k-points, spin-polarised): 18 s on 4 vCPUs (AMD EPYC).", "PBEsol single point (20 atoms, 7×7×7 k-mesh, spin-polarised): 11 s on 16 vCPUs (AMD EPYC).", "PBEsol relaxation (20 atoms, 5×5×5 k-mesh, spin-polarised, 6 steps): 13 s on 16 vCPUs (AMD EPYC).", "PBEsol DFPT electron–phonon coupling with its ground state and Boltzmann resistivity (20 atoms, 4×4×4 k-mesh, 2×2×2 q-mesh, 12×12×12 fine k- and q-mesh, spin-polarised): 3.5 h on 60 vCPUs (Intel Xeon).", "Together these used 210 vCPU-hours."]}}